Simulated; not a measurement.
{"formula": "Bi2CoPd3O8", "space_group": "P-1", "property": "electric field gradients and quadrupole couplings", "method": {"name": "r²SCAN+U (U = 2.3 eV on Co)", "program": "dft", "known_error": "In our tests on 74 crystals, none a known magnet or with a U, 83 quadrupole couplings lay typically 10% from the measured ones, but small ones can be far off, and in four salts with nearly degenerate d orbitals Fe's Mössbauer splittings were mostly 1.6 to 3 times too large."}, "notes": ["The gradients are for atoms at rest. Vzz is the tensor's principal value of largest size. A coupling is the size of eQVzz/h, for the isotope's tabulated quadrupole moment Q (Stone, IAEA, INDC(NDS)-0833, 2021, and for Bi arXiv:2503.19488). A site's number counts its element's sites in the structure's order. The gradients are calculated with harder PAW data than usual, which can change the gradients at elements other than Bi by about a tenth.", "Spin–orbit coupling is left out, which can move the gradients at and beside Bi. In our tests it moved some heavy elements' by next to nothing, and Bi's in Bi₂Se₃ by over half."], "caution": "Some of these results are doubtful; see the notes after them.", "values": {"sites": {"Bi": {"Vzz_1e21_V_per_m2": -30.8, "asymmetry": 0.66, "Vzz_axis": "at 39° to its shortest bond (to O)", "isotope": "209Bi", "quadrupole_coupling_size_MHz": 314, "highest_NQR_line_MHz": 50.4}, "Co": {"Vzz_1e21_V_per_m2": 2.9, "asymmetry": 0.67, "isotope": "59Co", "quadrupole_coupling_size_MHz": 29.5, "highest_NQR_line_MHz": 6.02}, "Pd1": {"Vzz_1e21_V_per_m2": null}, "Pd2": {"Vzz_1e21_V_per_m2": null}, "Pd3": {"Vzz_1e21_V_per_m2": null}, "O1": {"Vzz_1e21_V_per_m2": -6.09, "asymmetry": 0.76, "isotope": "17O", "quadrupole_coupling_size_MHz": 3.77, "highest_NQR_line_MHz": 1.04}, "O2": {"Vzz_1e21_V_per_m2": -5.93, "asymmetry": 0.55, "isotope": "17O", "quadrupole_coupling_size_MHz": 3.67, "highest_NQR_line_MHz": 1.04}, "O3": {"Vzz_1e21_V_per_m2": -8.58, "asymmetry": 0.18, "isotope": "17O", "quadrupole_coupling_size_MHz": 5.31, "highest_NQR_line_MHz": 1.58}, "O4": {"Vzz_1e21_V_per_m2": 4.66, "asymmetry": 0.52, "isotope": "17O", "quadrupole_coupling_size_MHz": 2.89, "highest_NQR_line_MHz": 0.826}}}, "structure": {"cell": {"a": 5.433, "b": 5.915, "c": 6.503, "alpha": 114.77, "beta": 96.78, "gamma": 109.14}, "sites": [["Bi", "2i", 0.3623, 0.7546, 0.6592], ["Co", "1a", 0, 0, 0], ["Pd", "1b", 0, 0, 0.5], ["Pd", "1c", 0, 0.5, 0], ["Pd", "1e", 0.5, 0.5, 0], ["O", "2i", 0.0213, 0.3534, 0.231], ["O", "2i", 0.1376, 0.903, 0.2199], ["O", "2i", 0.3405, 0.358, 0.6514], ["O", "2i", 0.3644, 0.1445, 0.9942]], "relaxed_in": "r²SCAN+U (U = 2.3 eV on Co)", "starting_structure": "a guess, made by putting other elements into another crystal's structure, and relaxing or resizing it with learned potentials"}, "ground_state": {"method": "r²SCAN+U", "program": "dft", "energy_above_hull_meV_per_atom": 0, "magnetic_order": "none"}, "notes_on_the_results": {"notes": ["In 10²¹ V/m², Vzz comes out as +3.85 (asymmetry 0.58) at Pd1, −2.03 (asymmetry 0.08) at Pd2 and +3.98 (asymmetry 0.89) at Pd3. That isn't given as a value, since it's what is left of large parts that cancel, on which our codes have disagreed.", "By Löwdin's projections, Bi's p orbital along the axis of Vzz holds 0.63 electrons, and the two across it 0.53 each on average. These counts move charge from anions to cations, so they compare only between sites with like neighbours, and to about 0.03 electron. In our tests an imbalance of under 0.2 electron followed the gradient poorly.", "At Co, O1, O2, O3 and O4, a coarser mesh of k-points may change the gradient by up to a quarter, or by 0.04 × 10²¹ V/m² where it is small.", "Where the asymmetry is near 1, Vzz's sign and axis say little.", "The remaining notes are on the crystal's structure and ground state.", "The ground state's Fermi level lies about 0.8 eV below a gap of about 0.5 eV, with 1 hole between them for every 14 atoms.", "The crystal comes out as a metal with its U, which suits insulators: a U favours moments, and an order of charges or orbitals that would open a gap can be missed."]}, "run_times": {"this_property": ["r²SCAN+U single point with electric field gradients, 2 runs (14 atoms, 800 eV cutoff): 55 s (576 k-points) and 2.5 min (1,200 k-points) on 16 vCPUs (AMD EPYC).", "r²SCAN+U single point (14 atoms, 576 k-points): 69 s on 16 vCPUs (Intel Xeon).", "Together these used 73 vCPU-minutes."]}}